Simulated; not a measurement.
{"formula": "SmScO3", "space_group": "Pnma", "property": "an insulator's quasiparticle gap, as photoemission measures it", "method": {"name": "G₀W₀, starting from the crystal as relaxed in r²SCAN", "program": "dft", "settings": {"start": "r²SCAN"}, "as_run": ["G₀W₀ from r²SCAN, by the DFT code, on the structure that r²SCAN relaxed in the DFT code, with the screening's full dependence on frequency and without spin–orbit coupling or phonons."], "by_quantity": ["band gap, least direct gap: G₀W₀ from r²SCAN"], "in_general": "One step of many-body perturbation theory corrects a starting functional's band edges for screened exchange and correlation. Excitons, phonons and spin–orbit coupling, which usually lower absorption edges, are left out. Started from r²SCAN it averaged 0.1 eV above 24 simple solids' measured gaps, and started from HSE06 0.3, scattering by 0.2. From r²SCAN, shallow filled d levels left gaps too narrow, by 1.4 eV in CuCl and 0.5 in ZnO, probably partly because our basis is incomplete. The DFT code calculates the quasiparticle levels. Our own scripts extrapolate them in plane waves and k-points, interpolate the corrections onto the crystal's denser bands, and for heavy atoms may estimate spin–orbit coupling from its effect in r²SCAN.", "caveats": ["Our PAW files hold the 4f electrons of Sm in the core, as those of a trivalent ion, so its 4f moments and levels are left out unless a method treats that shell by name."]}, "notes": ["G₀W₀ from r²SCAN, by the DFT code, on the structure that r²SCAN relaxed in the DFT code, with the screening's full dependence on frequency and without spin–orbit coupling or phonons.", "The 4f electrons of Sm are held in the core, so this is the gap between the other bands, and any 4f level inside it is missed. There is no harder PAW file with that core, so every run has the usual one for Sm."], "structure": {"cell": {"a": 5.774, "b": 7.966, "c": 5.513}, "sites": [["Sm", "4c", 0.0603, 0.25, 0.4825], ["Sc", "4a", 0, 0, 0], ["O", "4c", 0.4542, 0.25, 0.6167], ["O", "8d", 0.1971, 0.5612, 0.6952]], "relaxed_in": "r²SCAN", "starting_structure": "a measured one from the Crystallography Open Database"}, "values": {"band_gap_by_G₀W₀_from_r²SCAN_in_eV": 7.01, "least_direct_gap_by_G₀W₀_from_r²SCAN_in_eV": 7.01, "excess_of_the_least_direct_gap_over_the_band_gap_by_G₀W₀_from_r²SCAN_in_eV": 0}, "notes_on_the_results": {"notes": ["Band gap by G₀W₀: 7.01 eV, direct, at Γ. Other k-points, in another valley or along a flat band, lie so near an edge in energy that whether the gap is direct is too close to tell. Taken at face value, the conduction band is about as high at a point near k = (0, 0, 0.23) as at Γ. Here k is in the reciprocal axes of the conventional cell.", "In r²SCAN, G₀W₀'s two edge states lie 4.99 eV apart. With bare exact exchange in place of r²SCAN's exchange and correlation they would lie 16.6 eV apart, so screening takes back 9.6 eV. The quasiparticles' weights Z are 0.77 at the top and 0.80 at the bottom.", "Convergence: 32 k-points, with the screening and the empty bands cut off at 100 eV, give an unconverged 6.75 eV. Extrapolating the mesh, from 8 and 32 points, changes that by 0.00 eV. Extrapolating the basis, by runs with harder PAW files and cutoffs of up to 260 eV on a coarser mesh, and by a remainder that is fitted to higher cutoffs in small cells, changes it by +0.26 eV. The numerical error is about ±0.07 eV, mostly from the basis."], "on_the_method": {"caveats": ["The numerical error is about ±0.07 eV, mostly from the basis."], "uncertainty_of_the_calculation": {"band gap": "0.07 eV"}}}, "run_times": {"this_calculation": ["G₀W₀@r²SCAN quasiparticle energies with their ground state, 4 runs (20 atoms): from 11 s (2 k-points, 656 bands, 100 eV screening cutoff) to 37 s (2 k-points, 1,300 bands, 165 eV screening cutoff) on 4 vCPUs (AMD EPYC), summing to 98 s.", "G₀W₀@r²SCAN quasiparticle energies with their ground state, 2 runs (20 atoms): 46 s (32 k-points, 656 bands, 100 eV screening cutoff) and 65 s (2 k-points, 2,494 bands, 260 eV screening cutoff) on 16 vCPUs.", "r²SCAN single point with band energies (20 atoms, 36 k-points, bands at 5 k-points): 10 s on 4 vCPUs (AMD EPYC).", "Together these used 37 vCPU-minutes."]}}